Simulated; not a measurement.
{"formula": "FeNi4Rh", "space_group": "P6/mmm", "property": "orbital make-up of the electronic states", "method": {"name": "r²SCAN, with Löwdin's projections of the states", "program": "our DFT code", "known_error": "In our tests on 61 crystals, our DFT code and VASP agreed within 0.05 eV on a centre and 1 point on a share nine times in ten, but another choice of orbitals often changes a share by 10 to 60% of itself, and typically moves a centre by 0.1 eV, or by 0.3 for an early metal's d and 0.7 for a metal's p."}, "notes": ["Our DFT code projects the states on free atoms' orbitals, made orthogonal by Löwdin's method, and our own script averages over energy, so counts and shares are approximate.", "A shell's centre is the mean energy of the middle 80% of its filled states, over all its element's atoms, and its marks are the means around their 10% and 90% points. Its count includes its share of the bonds, so a formally empty shell has one too.", "Energies are from the Fermi level, and states are counted down to −12 eV. A shell may have gaps between its marks, so its centre is a mean and needn't be a level. Weight in a distant band can pull a mark far out, and the centre too.", "Densities of states are of both spins, and are converged to about 5%, except beside narrow peaks and in dips. Those at the Fermi level are averaged over about 0.1 eV, so beside a steep edge they take in its tail.", "The rest of the states lies in shells that aren't named, such as most elements' outer s, or in no orbital, as between the atoms. Most metals' empty p shells aren't projected on, so their neighbours' counts and shares take in part of that weight.", "The remaining notes are on the crystal's structure and ground state.", "r²SCAN puts the magnetic metals Cr, Fe and Co too low in energy beside many of their compounds, so one that has been made can seem unstable, most of all where that element is among its competing phases.", "r²SCAN can give a metal moments that are too large, or that the real one lacks, and can choose the wrong order."], "values": {"filled_shells": {"Fe 3d": {"electrons_per_atom": 6.5, "centre_eV": -3.59, "lower_mark_eV": -5.4, "upper_mark_eV": -1.1}, "Ni 3d": {"electrons_per_atom": 8.8, "centre_eV": -2.28, "lower_mark_eV": -4.3, "upper_mark_eV": -0.7}, "Rh 4d": {"electrons_per_atom": 8.4, "centre_eV": -2.96, "lower_mark_eV": -5.2, "upper_mark_eV": -0.8}}, "states_at_the_fermi_level_per_eV_per_atom": 0.64, "mean_states_per_eV_per_atom_in_ranges_from_the_fermi_level": {"−1.5 to 0 eV": 1.7, "−0.3 to 0 eV": 0.71, "0 to 0.3 eV": 0.8, "0 to 1.5 eV": 0.88}, "shares_at_the_fermi_level_percent": {"Ni 3d": 75, "Rh 4d": 8, "Fe 3d": 7, "the rest": 10}, "states_at_the_fermi_level_per_eV_per_atom_of_its_element": {"Fe 3d": 0.27, "Ni 3d": 0.72, "Rh 4d": 0.32}}, "structure": {"cell": {"a": 4.013, "c": 4.96}, "sites": [["Fe", "1a", 0, 0, 0], ["Ni", "4h", "1/3", "2/3", 0.2478], ["Rh", "1b", 0, 0, 0.5]], "relaxed_in": "r²SCAN", "starting_structure": "a calculated one from the Alexandria database"}, "ground_state": {"method": "r²SCAN", "program": "our DFT code", "energy_above_hull_meV_per_atom": 75, "magnetic_order": "ferromagnetic"}, "notes_on_the_results": {"notes": ["Within 1.5 eV of the Fermi level the density of states, per eV and atom and averaged over about 0.1 eV, is highest (3.22) at −1.20 eV. It stays above half of that from −1.98 to −0.78 eV, which reaches beyond those 1.5 eV. Within 1.5 eV of the Fermi level it is lowest (0.47) at +0.45 eV."]}, "run_times": {"this_property": ["Our DFT code, r²SCAN single point with density of states (6 atoms, 700 k-points, 4,693-point k-mesh for the density of states, spin-polarised): 30 s on 16 vCPUs (Intel Xeon)."]}}